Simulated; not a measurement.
{"formula": "Al2Te4O11", "space_group": "P2_1/c", "property": "orbital make-up of the electronic states", "method": {"name": "r²SCAN, with Löwdin's projections of the states", "program": "our DFT code", "known_error": "In our tests on 61 crystals, our DFT code and VASP agreed within 0.05 eV on a centre and 1 point on a share nine times in ten, but another choice of orbitals often changes a share by 10 to 60% of itself, and typically moves a centre by 0.1 eV, or by 0.3 for an early metal's d and 0.7 for a metal's p."}, "notes": ["Our DFT code projects the states on free atoms' orbitals, made orthogonal by Löwdin's method, and our own script averages over energy, so counts and shares are approximate.", "A shell's centre is the mean energy of the middle 80% of its filled states, over all its element's atoms, and its marks are the means around their 10% and 90% points. Its count includes its share of the bonds, so a formally empty shell has one too.", "What a shell has below the lowest energy that is counted, as in the 2s bands of N, O and F, is left out, so its count can be short.", "Energies are from the valence-band top, and states are counted down to −12 eV, or −17 for Te 5s. A shell may have gaps between its marks, so its centre is a mean and needn't be a level. Weight in a distant band can pull a mark far out, and the centre too.", "The shares of the highest filled and the lowest empty state are means over any states that are degenerate with them. Those within 0.3 eV can differ, since a flatter band nearby can outweigh that state.", "The rest of the states lies in shells that aren't named, such as most elements' outer s, or in no orbital, as between the atoms.", "These states are calculated without spin–orbit coupling, which would split Te 5p.", "The remaining notes are on the crystal's structure and ground state.", "The gap in r²SCAN is typically 20 to 30% too narrow, by our tests."], "caution": "The crystal's structure or ground state is in some doubt; see the notes after the results.", "structure": {"cell": {"a": 6.89, "b": 7.521, "c": 9.578, "beta": 100.2}, "sites": [["Al", "4e", 0.182, 0.0026, 0.6136], ["Te", "4e", 0.176, 0.6436, 0.4143], ["Te", "4e", 0.3525, 0.1386, 0.3212], ["O", "2a", 0, 0, 0], ["O", "4e", 0.0347, 0.6298, 0.2309], ["O", "4e", 0.0585, 0.6353, 0.9508], ["O", "4e", 0.2894, 0.1222, 0.7816], ["O", "4e", 0.3302, 0.1462, 0.5126], ["O", "4e", 0.3724, 0.6799, 0.1499]], "relaxed_in": "r²SCAN", "starting_structure": "a calculated one from the Materials Project"}, "values": {"filled_shells": {"Al 3p": {"electrons_per_atom": 0.7, "centre_eV": -4.39, "lower_mark_eV": -7.2, "upper_mark_eV": -2.2}, "Te 5s": {"electrons_per_atom": 1.4, "centre_eV": -8.1, "lower_mark_eV": -11.3, "upper_mark_eV": -1.1}, "Te 5p": {"electrons_per_atom": 1.9, "centre_eV": -4.32, "lower_mark_eV": -6.6, "upper_mark_eV": -1.2}, "O 2p": {"electrons_per_atom": 5.1, "centre_eV": -2.82, "lower_mark_eV": -6.5, "upper_mark_eV": -0.8}}, "shares_within_0.3_eV_of_the_valence_band_top_percent": {"O 2p": 73, "Te 5s": 12, "Te 5p": 12, "the rest": 3}, "shares_within_0.3_eV_of_the_conduction_band_bottom_percent": {"Te 5p": 65, "O 2p": 18, "the rest": 17}, "shares_of_the_highest_filled_state_percent": {"O 2p": 67, "Te 5s": 15, "Te 5p": 14, "the rest": 4}, "shares_of_the_lowest_empty_state_percent": {"Te 5p": 66, "O 2p": 16, "Te 5s": 1, "Al 3p": 1, "the rest": 17}}, "ground_state": {"method": "r²SCAN", "program": "our DFT code", "energy_above_hull_meV_per_atom": 0, "magnetic_order": "none"}, "notes_on_the_results": {"notes": ["The remaining notes are on the crystal's structure and ground state.", "Learned potentials relaxed some other structures of this formula and put them higher, and DFT didn't calculate them, so one may still be lower."]}, "run_times": {"this_property": ["Our DFT code, r²SCAN single point with density of states (34 atoms, 48 k-points, 384-point k-mesh for the density of states): 84 s on 16 vCPUs (AMD EPYC)."]}}